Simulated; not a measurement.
{"formula": "MgAlO(PO4)", "space_group": "P2_1/c", "property": "electronic permittivity and Born charges", "method": {"name": "HSE06 perturbation theory, with the ions held, on the structure from r²SCAN", "program": "dft", "known_error": "In our tests of HSE06 on 19 crystals without moments, the electronic permittivity was typically 2% from the measured one, and at worst 35% too low."}, "notes": ["The indices and the reflectance, at normal incidence, hold well below the gap and above the vibrations, and the polarisability is by Clausius and Mossotti's relation. A single permittivity is a mean over directions, and the single index and the reflectance follow from the mean electronic permittivity. The principal indices are listed lowest first, and the birefringence is their spread.", "Tensors have x along a and y in the plane of a and b, and a Born tensor is that of the atom at its site's listed position, with a row for each direction of the field. An element's sites are numbered in the structure's order.", "The structure's stability wasn't tested in HSE06.", "The remaining notes are on the crystal's structure and ground state.", "The gap in r²SCAN is typically 20 to 30% too narrow, by our tests."], "structure": {"cell": {"a": 7.111, "b": 10.342, "c": 5.454, "beta": 98.51}, "sites": [["Mg", "4e", 0.0154, 0.1421, 0.1162], ["Al", "4e", 0.36, 0.1747, 0.5573], ["P", "4e", 0.2188, 0.5983, 0.9327], ["O", "4e", 0.0857, 0.6846, 0.0599], ["O", "4e", 0.1107, 0.5457, 0.688], ["O", "4e", 0.2688, 0.2191, 0.2554], ["O", "4e", 0.2853, 0.015, 0.6069], ["O", "4e", 0.3914, 0.6768, 0.8819]], "relaxed_in": "r²SCAN", "starting_structure": "a calculated one from the Materials Project"}, "values": {"electronic_permittivity": 2.35, "refractive_index": 1.53, "principal_refractive_indices": [1.52, 1.54, 1.544], "birefringence": 0.024, "reflectance_below_the_gap": 0.044, "electronic_polarisability_Å3_per_formula_unit": 7.36, "electronic_permittivity_tensor": [[2.38, 0, 0.01], [0, 2.37, 0], [0.01, 0, 2.31]], "born_charges_e": [{"site": "Mg", "mean": 2.11, "tensor": [[1.93, -0.12, 0.08], [-0.05, 2.18, -0.15], [0.07, -0.02, 2.22]]}, {"site": "Al", "mean": 2.72, "tensor": [[2.98, 0.04, 0.09], [-0.15, 2.69, -0.02], [0.04, 0.29, 2.48]]}, {"site": "P", "mean": 3.41, "tensor": [[3.58, 0.11, 0.01], [-0.11, 3.55, -0.11], [0.09, 0.19, 3.11]]}, {"site": "O1", "mean": -1.63, "tensor": [[-1.71, 0.41, 0.39], [0.45, -1.67, -0.22], [0.4, -0.26, -1.51]]}, {"site": "O2", "mean": -1.63, "tensor": [[-1.25, -0.21, -0.47], [-0.14, -1.57, -0.23], [-0.45, -0.24, -2.05]]}, {"site": "O3", "mean": -1.74, "tensor": [[-1.66, -0.19, -0.02], [-0.2, -1.57, 0.44], [0.04, 0.38, -1.97]]}, {"site": "O4", "mean": -1.6, "tensor": [[-1.27, -0.36, -0.1], [-0.38, -2.28, -0.42], [-0.11, -0.4, -1.26]]}, {"site": "O5", "mean": -1.64, "tensor": [[-2.58, -0.51, 0.03], [-0.5, -1.32, 0.11], [-0.06, 0.08, -1.02]]}]}, "ground_state": {"method": "r²SCAN", "program": "dft", "energy_above_hull_meV_per_atom": 0, "magnetic_order": "none"}, "run_times": {"this_property": ["HSE06 single point (32 atoms, 6 k-points): 12 s on 16 vCPUs (AMD EPYC).", "HSE06 DFPT permittivity and Born charges with their ground state (32 atoms, 6 k-points, further k-points of its own for the field's response): 90 s on 16 vCPUs (AMD EPYC).", "Together these used 27 vCPU-minutes."]}}